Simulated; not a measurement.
{"formula": "Y2MgCo2", "space_group": "C2/c", "property": "plasma frequency and Fermi velocity", "method": {"name": "r²SCAN", "program": "The DFT code and BoltzTraP2 26.3.1", "known_error": "In our tests on 28 metals, its plasma frequencies missed the measured ones by 13% in the median and were mostly too high, most of all in the magnets Fe and FeSn, at 1.7 and 2.6 times the measured."}, "notes": ["BoltzTraP2 interpolated the bands from 11467 irreducible k-points. The sums over the Fermi surface are at 300 K, without spin–orbit coupling. The plasma frequency is Drude's, unscreened. All electrons are taken to have one mean free path λ, which isn't calculated. Correlations that make electrons heavier are left out.", "These are the figures of the magnetic order that is given, and can change much with that order.", "The remaining notes are on the crystal's structure and ground state.", "r²SCAN puts the magnetic metals Cr, Fe and Co too low in energy beside many of their compounds, so one that has been made can seem unstable, most of all where that element is among its competing phases.", "r²SCAN can give a metal moments that are too large, or that the real one lacks, and can choose the wrong order."], "caution": "The crystal's structure or ground state is in some doubt; see the notes after the results.", "values": {"plasma_frequency_eV": 1.59, "rms_fermi_velocity_1e5_m_per_s": 2.41, "resistivity_times_mean_free_path_1e-16_ohm_m2": 51.7, "lowest_plasma_frequency_eV": 1.26, "highest_plasma_frequency_eV": 1.76, "resistivity_times_mean_free_path_along_best_axis_1e-16_ohm_m2": 41.0, "resistivity_times_mean_free_path_along_worst_axis_1e-16_ohm_m2": 79.6}, "structure": {"cell": {"a": 10.118, "b": 5.549, "c": 7.579, "beta": 104.2}, "sites": [["Y", "8f", 0.149, 0.1422, 0.1468], ["Mg", "4e", 0, 0.6212, 0.25], ["Co", "8f", 0.1553, 0.3405, 0.5071]], "relaxed_in": "r²SCAN", "starting_structure": "a calculated one from the Alexandria database"}, "ground_state": {"method": "r²SCAN", "program": "dft", "energy_above_hull_meV_per_atom": 82, "magnetic_order": "antiferromagnetic"}, "notes_on_the_results": {"notes": ["The plasma frequency is 1.76 eV at 2° from a, 1.70 along b and 1.26 at 2° from the normal to the ab plane, with a root mean square of 1.59. On their own k-mesh, these sums have 0.34 states per eV and atom at the Fermi level.", "The resistivity times λ is 41.0 × 10⁻¹⁶ Ω m² at 4° from a, 47.4 along b and 79.6 at 4° from the normal to the ab plane, with a harmonic mean of 51.7.", "The remaining notes are on the crystal's structure and ground state.", "Another structure of this formula, one built by analogy with a form of Y₂Co₂Cd, in space group Cmmm, lies 78 meV per atom below the crystal."]}, "run_times": {"this_property": ["r²SCAN single point with band energies, 32 runs (10 atoms, 450 k-points, spin-polarised): from 42 s (bands at 201 k-points) to 84 s (bands at 674 k-points) on 16 vCPUs, summing to 34 min.", "BoltzTraP2, band interpolation and Boltzmann transport, 3 runs (10 atoms, 14 bands): from 5 s (201 irreducible k-points) to 14 s (1,459 irreducible k-points) on 4 vCPUs (AMD EPYC), summing to 24 s.", "BoltzTraP2, band interpolation and Boltzmann transport, 2 runs (10 atoms, 14 bands): 39 s (4,051 irreducible k-points) and 5.6 min (11,467 irreducible k-points) on 32 vCPUs (AMD EPYC).", "Together these used 12 vCPU-hours."]}}